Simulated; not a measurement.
{"formula": "Sc2Mo3O12", "space_group": "Pbcn", "property": "point defect", "of": {"defect": "interstitial O"}, "method": {"name": "HSE06 supercell at one k-point, with the atoms held where r²SCAN left them after a search in PBEsol, and corrected for its size", "program": "VASP 6.6.1, with our DFT code for the band gap and the permittivities, and pydefect 0.10.1 for the correction", "known_error": "This sort of defect wasn't checked systematically, but donors' levels deeper than 0.1 eV were 0.3 eV from measured ones on average, and anion vacancies' 0.5 eV."}, "notes": ["Charges from +2 to −2 were calculated, in a supercell of 68 atoms whose images lie 9.6 Å apart. There, at one mean-value k-point, away from Γ, VASP relaxed 16 defect structures with PBEsol, and then, with r²SCAN, the best at each charge that the defect held. A relaxation stops, often at its first step in the second functional, once it is predicted to gain under 4 meV more in the first or 8 meV in the second, and that gain is counted. One that runs out of steps may have up to 50 meV left. The size correction (after Kumagai and Oba) uses a static permittivity of 8.4 to 9.1 by axis.", "Each charge's spin was chosen at a k-point that splits degenerate levels, and in PBEsol unless another came close there, so a higher one may be the true one. Only its likeliest places were calculated, so a lower one may have been missed. Only the nearest neighbours are listed, so longer bonds may be left out.", "The remaining notes are on the crystal's structure and ground state.", "In a wide-gap oxide of Ti, V, Nb, Ta, Mo or W, the gap in r²SCAN is typically 0 to 15% below the measured edge of absorption, by our tests."], "caution": "Some of these results are doubtful; see the notes after them.", "structure": {"cell": {"a": 13.296, "b": 9.591, "c": 9.686}, "sites": [["Sc", "8d", 0.119, 0.2492, 0.0349], ["Mo", "4c", 0, 0.9753, 0.25], ["Mo", "8d", 0.1447, 0.3968, 0.3804], ["O", "8d", 0.0275, 0.3231, 0.4225], ["O", "8d", 0.0592, 0.13, 0.8749], ["O", "8d", 0.0909, 0.0824, 0.1706], ["O", "8d", 0.1402, 0.4216, 0.9074], ["O", "8d", 0.1709, 0.3638, 0.2049], ["O", "8d", 0.2386, 0.3226, 0.4859]], "relaxed_in": "r²SCAN", "starting_structure": "a calculated one from the Materials Project"}, "values": {"host_band_gap_eV": 5.14, "stable_charges": [2, 1, 0, -2], "transition_levels": [{"charges": "+2/+1", "above_valence_band_eV": 0.69, "below_conduction_band_eV": 4.46}, {"charges": "+1/0", "above_valence_band_eV": 1.32, "below_conduction_band_eV": 3.83}, {"charges": "0/-2", "above_valence_band_eV": 3.45, "below_conduction_band_eV": 1.7}]}, "ground_state": {"method": "r²SCAN", "program": "our DFT code", "energy_above_hull_meV_per_atom": 0, "magnetic_order": "none"}, "notes_on_the_results": {"notes": ["VASP then ran HSE06 on five of the defect's structures and on the perfect cell, with the atoms held. Those are the states that were stable in r²SCAN or might become so, and the hybrid hasn't tested any other charge. The valence-band top is the perfect cell's highest level, moved by r²SCAN's step from its k-point to the true top, and the gap of 5.1 eV is HSE06's by our DFT code.", "As the Fermi level rises through the gap, the defect's charge goes from +2 to +1, then 0, then −2. (+2/+1) lies 0.69 eV above the valence-band top and 4.46 eV below the conduction-band bottom. (+1/0) lies 1.32 eV above the valence-band top and 3.83 eV below the conduction-band bottom. (0/−2) lies 3.45 eV above the valence-band top and 1.70 eV below the conduction-band bottom. It takes more than one electron at once (negative U), and there the charge −1 lies 0.14 eV higher.", "Counting from the valence-band top, the study from r²SCAN's energies, in the same gap, has (+2/+1) at 0.52 eV; (+1/0) at 1.26 eV; (0/−2) at 3.21 eV.", "At a charge of −2, it has 2 Mo at 2.04 to 2.17 Å, 1 Sc at 2.11 Å and 2 O at 2.43 to 2.48 Å, and one O atom has moved 1.0 Å away from it. At a charge of 0, it has 1 O at 1.53 Å, and one O atom has moved 0.7 Å away from it. At a charge of +1, with one unpaired electron and 92% of the atoms' spin on two O, it has 1 O at 1.37 Å. At a charge of +2, it has 2 O at 1.44 to 1.50 Å.", "At a charge of 0, HSE06 leaves a force of 1.4 eV/Å, net of any in the perfect cell, on an atom, so that state might gain up to some tenths of an eV by relaxing.", "In the study in r²SCAN, the last hole at a charge of +2 is bound hardly more deeply, if at all, than one that traps itself in the perfect crystal, which gains 0.63 eV with its self-interaction avoided. So it may belong or pass to the host, and that charge may not be stable. In such a compound of Mo, HSE06's gap may be too wide as well as too narrow, and the levels' depths err with it."]}, "run_times": {"this_property": ["Our DFT code, r²SCAN single point (68 atoms, 8 k-points): 30 s on 4 vCPUs (Intel Xeon 6975P-C).", "Our DFT code, HSE06 single point with band energies (68 atoms, 4 k-points, bands at 4 k-points): 8.2 min on 32 vCPUs (AMD EPYC).", "Our DFT code, r²SCAN single point with band energies (68 atoms, 3×3×3 k-mesh, bands at 4 k-points): 43 s on 4 vCPUs (AMD EPYC 9R45).", "Our DFT code, r²SCAN DFPT Γ-point phonons, permittivity and Born charges with their ground state (68 atoms, 8 k-points, further k-points of its own for the field's response): 12 s on one H100 GPU.", "pydefect, finite-size charge corrections, 19 runs: 2 to 3 s each on 4 vCPUs (AMD EPYC), summing to 42 s.", "Its runs, timed or not, include those on the perfect crystal, and the semilocal search for the defect's structures."]}}